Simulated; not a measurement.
{"formula": "CuHg(SeO3)2", "space_group": "P2_1/c", "property": "relaxed structure and ground state", "method": {"name": "vdW-DF3-opt2", "program": "VASP 6.6.1", "in_general": "The crystal is relaxed with density functional theory in VASP, a plane-wave PAW code, using vdW-DF3-opt2, a nonlocal van der Waals functional, with spin. DFT starts from a learned potential's guess (PET-MAD or PET-OMat) where that lies near the starting structure, and from the starting structure too where the guess goes far. A few collinear magnetic orders are tried wherever a moment survives, and the relaxation keeps the starting symmetry unless such an order lowers it. All this is at 0 K, for perfectly ordered crystals, without zero-point energy, spin–orbit coupling or a Hubbard U. VASP gives the energies, forces and stresses, and our own optimiser moves the atoms and the cell, with the stress corrected for the finite cutoff."}, "values": {"volume_Å3_per_atom": 14.68, "density_g_per_cm3": 5.86, "formation_energy_eV_per_atom": -0.743, "band_gap_eV": 0.82, "least_direct_gap_eV": 0.82, "magnetic_order": "antiferromagnetic", "net_spin_moment_μB_per_formula_unit": 0.0, "largest_atomic_spin_moment_μB": 0.58}, "structure": {"cell": {"a": 7.632, "b": 10.438, "c": 7.39, "beta": 94.32}, "sites": [["Cu", "4e", 0.1842, 0.085, 0.4836], ["Hg", "4e", 0.2392, 0.0593, 0.0155], ["Se", "4e", 0.0708, 0.7225, 0.7426], ["Se", "4e", 0.4476, 0.6095, 0.1841], ["O", "4e", 0.0414, 0.6197, 0.9212], ["O", "4e", 0.0519, 0.6167, 0.559], ["O", "4e", 0.1381, 0.2097, 0.2863], ["O", "4e", 0.2866, 0.0083, 0.7092], ["O", "4e", 0.3686, 0.0128, 0.344], ["O", "4e", 0.494, 0.6462, 0.4102]], "relaxed_in": "vdW-DF3-opt2", "starting_structure": "a measured one from the Crystallography Open Database", "before_relaxation": {"space_group": "P2_1/c", "cell": {"a": 7.583, "b": 10.367, "c": 7.413, "beta": 95.01}, "sites": [["Cu", "4e", 0.1831, 0.082, 0.4806], ["Hg", "4e", 0.2398, 0.055, 0.0091], ["Se", "4e", 0.0682, 0.7185, 0.7444], ["Se", "4e", 0.4515, 0.6086, 0.1905], ["O", "4e", 0.0391, 0.6163, 0.9184], ["O", "4e", 0.0493, 0.6152, 0.5646], ["O", "4e", 0.1355, 0.2121, 0.2869], ["O", "4e", 0.293, 0.0078, 0.7077], ["O", "4e", 0.3685, 0.0153, 0.3411], ["O", "4e", 0.4971, 0.6423, 0.4134]]}}, "measured": ["Measured at an unlisted temperature: a = 7.583 Å, b = 10.367 Å, c = 7.413 Å and β = 95.01° (Cao et al., Dalton Transactions, 2015; COD 7035128). The relaxed volume is 1.1% larger. In the measured cell, the relaxed fractional coordinates put every atom within 0.07 Å of its measured place."], "notes_on_the_results": {"notes": ["Relaxed CuHg(SeO₃)₂: space group P2_1/c, 40 atoms in the primitive cell, 14.68 Å³ per atom, 5.86 g/cm³", "Neighbours: Cu has 5 O (4 at 1.94 to 1.97 and 1 at 2.43 Å). Hg has 6 O at 2.26 to 2.70 Å [2 more O at 3.01 to 3.04 Å]. Se1 and Se2 have 3 O at 1.72 to 1.76 Å [SeO₃ trigonal pyramid]. O1 has 1 Se at 1.73 Å and 2 Cu at 1.94 and 2.43 Å. O2 has 1 Se at 1.75 Å and 2 Hg at 2.33 and 2.36 Å. O3 and O5 have 1 Se at 1.74 to 1.75 Å, 1 Cu at 1.96 to 1.97 Å (Se–O–Cu 117 to 118°) and 1 Hg at 2.60 to 2.70 Å. O4 has 1 Se at 1.76 Å, 1 Cu at 1.96 Å (Se–O–Cu 116°) and 1 Hg at 2.38 Å. O6 has 1 Se at 1.72 Å and 1 Hg at 2.26 Å (Se–O–Hg 105°). The shortest Cu–Cu distance is 3.35 Å, Cu–Hg 3.53 Å and Hg–Hg 3.85 Å.", "Formation energy: −0.743 eV per atom, from fcc Cu (space group Fm-3m), bcc Hg (space group Im-3m; vdW-DF3-opt2 puts this form 17 meV per atom lower than α-Hg), trigonal Se (space group P3_121) and O₂ molecules.", "Magnetism: antiferromagnetic, with no net moment. Spins are opposed in all of the Cu–Cu pairs at 3.35 Å. The spins form alternating (100) layers, 2.8 to 4.8 Å apart. The moments within atomic spheres, whose radii are about 0.4 of each atom's shortest bond and so grow with it, are Cu ±0.58, O1 ±0.08, O3 ±0.08, O4 ±0.06, O5 ±0.08 μB.", "No state is clearly lower than this one, of those found from 13 collinear starts. On the structure relaxed from parallel spins, rougher runs with fewer k-points give the states these energies in meV per Cu, by the share of Cu–Cu pairs that are opposed: none at 3.35 Å, none at 5.05 Å and all at 5.12 Å, −3.9; none at 3.35 Å, half at 5.05 Å and all at 5.12 Å, −3.2; all at 3.35 Å, half at 5.05 Å and all at 5.12 Å, −2.1; this order (all at 3.35 Å, none at 5.05 Å and all at 5.12 Å), −1.8; parallel, 0. With the full k-points, and relaxed only where that promised a gain, this state lies 1.8 meV per Cu below parallel spins. Relaxing this order promised next to no gain, so its structure is the one to which the parallel start relaxed. The list leaves out further states, from −0.1 up.", "Band gap (vdW-DF3-opt2): 0.82 eV, direct, at the zone-boundary point k = (0.5, 0.5, 0). Here k is in the reciprocal axes of the conventional cell."]}, "run_times": {"this_calculation": ["The learned potential PET-MAD, first guess at the structure, which DFT may not use (40 atoms): 31 s on 4 vCPUs (AMD EPYC).", "VASP, vdW-DF3-opt2 single point, 22 runs: from 2.0 min (40 atoms, 16 k-points, light settings) to 79 min (80 atoms, 12 k-points, spin-polarised, light settings) on 32 vCPUs, summing to 6.0 h.", "The learned potential PET-OMat, finite-difference Hessian to precondition DFT's relaxation (40 atoms): 14 s on 4 vCPUs (AMD EPYC).", "VASP, vdW-DF3-opt2 relaxation (40 atoms, 3×3×3 k-mesh, spin-polarised, 4 steps): 29 min on 32 vCPUs (AMD EPYC).", "VASP, vdW-DF3-opt2 single point with band energies (40 atoms, 32 k-points, bands at 136 k-points, spin-polarised): 63 min on 32 vCPUs (AMD EPYC).", "Together these used 241 vCPU-hours."]}}